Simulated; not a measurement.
{"formula": "Mg4PdIn", "space_group": "I4/mcm", "property": "relaxed structure and formation energy", "method": {"name": "r²SCAN", "program": "dft", "known_error": "On alloys and other crystals with few anions or none in our tests, it missed measured formation enthalpies by 0.05 eV per atom and volumes by 1.5% on average. Its competing phases and elements may have used any of our builds. Put on one zero, their energies agreed within 0.13 meV per atom in nine of ten, but about one magnetic run in fifty ended in another state."}, "notes": ["A learned potential took the relaxation's first steps, and DFT finished it. No distortion of lower symmetry was looked for, except any that an order of spins or orbitals brings, so the crystal may be unstable against one.", "The hull is built from a list of measured and predicted phases of these elements, in the same method. Most of those were relaxed by a learned potential and then loosely by DFT, which in a few left the potential's cell as it was.", "In our tests the cohesive energies of 22 transition metals missed by 0.4 eV per atom on average, and a compound carries its elements' errors in proportion.", "The states at the Fermi level are averaged over about 0.1 eV.", "The formation energy is relative to hcp Mg, fcc Pd (ferromagnetic in r²SCAN, unlike the real metal; the moments lower that metal by about 10 meV per Pd atom) and tetragonal In.", "Our list of phases has no other structure of this formula, so none was compared."], "structure": {"cell": {"a": 6.71, "c": 11.349}, "sites": [["Mg", "16l", 0.1678, 0.6678, 0.141], ["Pd", "4a", 0, 0, 0.25], ["In", "4c", 0, 0, 0]], "relaxed_in": "r²SCAN", "before_relaxation": {"source": "a calculated one from the Alexandria database", "space_group": "I4/mcm", "cell": {"a": 6.771, "c": 11.339}, "sites": [["Mg", "16l", 0.1642, 0.6642, 0.1416], ["Pd", "4a", 0, 0, 0.25], ["In", "4c", 0, 0, 0]]}}, "values": {"formation_energy_eV_per_atom": -0.293, "energy_above_hull_meV_per_atom": 51, "cohesive_energy_eV_per_atom": 2.52, "band_gap_eV": 0.0, "states_at_fermi_level_per_eV_per_atom": 0.32, "unenhanced_sommerfeld_coefficient_mJ_per_K2_per_mol_of_atoms": 0.75, "density_g_per_cm3": 4.14, "volume_Å3_per_atom": 21.29, "magnetic_order": "none", "dimensions_of_bonding": 3, "is_polar": false, "nearest_neighbours_Å": {"Mg–Pd": 2.79, "Pd–In": 2.84}, "neighbours": {"Mg": "2 Pd at 2.79 Å, 9 Mg at 2.93 to 3.53 Å and 2 In at 2.97 Å", "Pd": "8 Mg at 2.79 Å and 2 In at 2.84 Å", "In": "2 Pd at 2.84 Å and 8 Mg at 2.97 Å"}, "lowest_mixture_of_other_formulas": [{"formula": "Mg6PdIn2", "space_group": "P-62m", "share_of_atoms": 0.75, "formation_energy_eV_per_atom": -0.283, "structure_is_from": "OQMD"}, {"formula": "Mg2Pd", "space_group": "Fd-3m", "share_of_atoms": 0.25, "formation_energy_eV_per_atom": -0.528, "structure_is_from": "the Materials Project"}], "energy_above_that_mixture_meV_per_atom": 51}, "notes_on_the_results": {"notes": ["No moments survive from a start with parallel spins."]}, "run_times": {"relaxation_and_ground_state": ["The learned potential PET-MAD, first guess at the structure, which DFT may not use (12 atoms): 11 s on 4 vCPUs (AMD EPYC).", "r²SCAN single point, 4 runs (12 atoms): from 10 s (128 k-points, light settings) to 21 s (432 k-points) on 4 vCPUs (AMD EPYC), summing to 63 s.", "r²SCAN relaxation, 2 runs (12 atoms): 8 s (432 k-points, 5 steps) and 9 s (144 k-points, 6 steps) on 16 vCPUs (AMD EPYC).", "r²SCAN single point with band energies (12 atoms, 200 k-points, bands at 90 k-points): 8 s on 16 vCPUs (AMD EPYC).", "Together these used 12 vCPU-minutes."]}}